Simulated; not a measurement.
{"formula": "MgZnS2", "space_group": "Pmc2_1", "property": "point defect", "of": {"defect": "Li on Mg's site"}, "method": {"name": "r²SCAN supercell at one k-point, searched from several starting structures in PBEsol, corrected for its size, and set against HSE06's band edges", "program": "VASP 6.6.1, with our DFT code for the band edges and the permittivity, and pydefect 0.10.1 for the correction", "known_error": "Twenty-four acceptors' levels were 0.26 eV from measured ones on average, and mostly too deep, and localised holes were up to 0.8 eV too deep; formation energies were 0.5 eV off for Schottky and Frenkel pairs, nearly all in halides, and a like calculation of neutral oxygen vacancies was 0.8 eV off."}, "notes": ["Charges from +1 to −1 were calculated, in a supercell of 48 atoms whose images lie 10.1 Å apart. There, at one mean-value k-point, away from Γ, VASP relaxed nine defect structures with PBEsol, and then, with r²SCAN, the best at each charge that the defect held. A relaxation stops, often at its first step in the second functional, once it is predicted to gain under 4 meV more in the first or 8 meV in the second, and that gain is counted. One that runs out of steps may have up to 50 meV left. The size correction (after Kumagai and Oba) uses a static permittivity of 7.1 to 7.6 by axis.", "This Li has no valence electron left to give once the defect's charge is −1, so at +1 the further holes are on the host's atoms. Only the nearest neighbours are listed, so longer bonds may be left out. HSE06 often makes so wide a gap too narrow, by a few tenths of an eV or, in the widest, by over 2 eV, so levels may lie further from one edge or both than is given, and one just inside the true gap may be missed. The edges' error also passes into the formation energies of charged states, and of those with a shallow or localised carrier.", "The remaining notes are on the crystal's structure and ground state.", "The gap in r²SCAN is typically 20 to 30% too narrow, by our tests."], "caution": "Some of these results are doubtful; see the notes after them.", "structure": {"cell": {"a": 3.906, "b": 6.795, "c": 6.368}, "sites": [["Mg", "2a", 0, 0.1708, 0], ["Zn", "2b", 0.5, 0.336, 0.5], ["S", "2a", 0, 0.1737, 0.3853], ["S", "2b", 0.5, 0.3434, 0.8679]], "relaxed_in": "r²SCAN", "starting_structure": "a calculated one from the Alexandria database"}, "values": {"host_band_gap_eV": 3.88, "stable_charges": [1, 0, -1], "transition_levels": [{"charges": "+1/0", "above_valence_band_eV": null, "below_conduction_band_eV": null}, {"charges": "0/-1", "above_valence_band_eV": 0.8, "below_conduction_band_eV": 3.08, "kind": "hole localised at the defect"}], "formation_energy_with_fermi_level_at_valence_band_top_eV": {"+1": 1.02, "0": 1.15, "-1": 1.95}, "formation_energy_with_fermi_level_in_mid_gap_eV": 0.01, "growth_for_these_energies": {"favours_the_defect": "most", "chemical_potentials_from_elements_at_0_K_eV": {"Li": -2.27, "Mg": -3.35}, "in_equilibrium_with": ["the phases into which the crystal would decompose, in its place", "elemental S", "solid MgS from the Materials Project", "solid Li₂S from the Materials Project"]}, "unpaired_electrons": {"+1": 0, "0": 1, "-1": 0}, "capture_of_a_carrier": {"charge_before": 0, "captures": "electron", "zero_phonon_line_eV": 3.08, "relaxation_energy_eV": 0.67, "mean_phonon_energy_meV": 29, "huang_rhys_factor": 23.4, "classical_barrier_to_nonradiative_capture_eV": 2.17, "emission_peak_if_radiative_eV": 2.41, "emission_width_at_300_K_eV": 0.46}}, "ground_state": {"method": "r²SCAN", "program": "our DFT code", "energy_above_hull_meV_per_atom": 26, "magnetic_order": "none"}, "notes_on_the_results": {"notes": ["Aligned by the mean electrostatic potential, HSE06's valence-band top lies 0.45 eV below r²SCAN's, and its conduction-band bottom 0.13 eV above r²SCAN's, whose gap is 3.30 eV with the supercell's settings. Unless it is said below, a deep level stays put while those edges move, so its depth changes by that edge's shift.", "The level (+1/0) isn't settled, since if the localised hole comes out too deep, it comes out too near the valence band. The crossing (+1/−1) doesn't depend on that, and lies 0.46 eV above the valence-band top. At the level (0/−1) the hole is localised on a single S (one with 1 Li, 1 Mg and 2 Zn neighbours). Its energy is taken from the orbital that it empties, in the distorted cell with that orbital filled, since r²SCAN would spread it out, and moves with the valence-band top from r²SCAN to HSE06.", "At a charge of −1, it has 4 S at 2.40 to 2.42 Å, where Mg had 4 S at 2.44 Å. At a charge of +1, it has 4 S at 2.31 to 2.43 Å, where Mg had 4 S at 2.44 Å, and lies 0.4 Å off the site, and 2 S atoms have moved 0.9 Å off their sites, and two S have formed a bond of 2.12 Å. At a charge of 0 the defect has the localised hole. 65% of its orbital is on one S, with 7% on another S nearby. The first S's 2 bonds to Zn, of 2.32 Å, lengthen by 0.07 Å, its bond to Li, of 2.42 Å, lengthens by 0.59 Å, and its bond to Mg, of 2.42 Å, lengthens by 0.09 Å. The S moves 0.33 Å relative to those neighbours.", "These energies put the crystal 26 meV per atom above its competing phases of other formulas, which is within the functional's error, so it is taken as level with them, which narrows the chemical potentials' range or fixes them.", "At a charge of 0 the defect can capture an electron from the conduction-band bottom, which frees 3.08 eV. The atoms then move, by 2.8 amu^½ Å in mass-weighted distance, and give 0.67 eV to phonons, so the emission peaks at 2.41 eV. Of that relaxation, 0.17 eV is the correction for the cell's size, mostly for the ions' polarisation beyond it. The motion and its forces are only those within the cell. By the forces that set off that motion, the phonons' mean energy is 29 meV, and so the Huang–Rhys factor is 23. That makes the band 0.33 eV wide at half its height in the cold, and 0.46 eV at 300 K. The two states' parabolas cross 2.2 eV up, which is the classical barrier to capture without light. Any error in HSE06's gap passes into these energies. Stiff modes rule the phonons' mean energy, so the Huang–Rhys factor is a lower bound. In our tests in GaN, this method's emission peaks were 0.15 to 0.9 eV too low.", "These numbers aren't settled, and are only for information. Counted from the valence-band top, the runs put the level (+1/0) at 0.12 eV.", "With the Fermi level less than 1.94 eV below the conduction-band bottom its energy is below zero, so it would form until it had pushed the Fermi level back."]}, "run_times": {"this_property": ["Our DFT code, r²SCAN single point (8 atoms, 54 k-points): 7 s on 4 vCPUs (AMD EPYC).", "Our DFT code, HSE06 single point with band energies (8 atoms, 45 k-points, bands at 1 k-point): 25 s on 16 vCPUs (AMD EPYC).", "Our DFT code, r²SCAN single point with band energies (8 atoms, 128 k-points, bands at 4 k-points): 10 s on 4 vCPUs (AMD EPYC).", "Our DFT code, r²SCAN DFPT Γ-point phonons, permittivity and Born charges with their ground state (8 atoms, 54 k-points, further k-points of its own for the field's response): 44 s on 16 vCPUs (Intel Xeon).", "pydefect, finite-size charge corrections, 15 runs: 2 to 4 s each on 4 vCPUs (AMD EPYC), summing to 52 s.", "Its runs, timed or not, include those on the perfect crystal, and any on an element, but not those behind its hull of competing phases."]}}